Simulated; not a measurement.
{"material": "amorphous La₀.₇Al₀.₃O₁.₅ on SiGe", "family": "amorphous insulators on silicon, germanium and other cubic channels", "design": {"channel": "SiGe", "host": "La", "guest": "Al", "share": 0.3, "nitrogen": 0}, "what": "one periodic stack of amorphous La₀.₇Al₀.₃O₁.₅ and SiGe(001), with two interfaces", "formula": "Al14La32Ge44O85Si44", "method": "A stack is periodic, with two abrupt interfaces on SiGe(001), and has no native oxide, interlayer, hydrogen or fixed charge. The insulator has just enough extra anions to take the electrons of the faces' cut bonds. The channel is an unstrained, ordered cell of eight atoms, and not a random alloy. The insulator was melted and quenched between the faces by the learned potential PET-MAD, with every mass set to 25 u, under restraints that keep the channel whole, its back bonds free of anions, the anions apart and the film unpolarised. Then r²SCAN relaxed it for up to about eight steps at one k-point, with the channel's inner planes held, and lined up the two sides by the potentials at their atoms. The insulator's edges are medians over 6 cells of the glass alone, which PET-MAD quenched and r²SCAN relaxed. They are from PBE0 with 1/ε∞ of exact exchange, in one snapshot of PET-MAD's zero-point and 300 K vibrations. The channel's edges are HSE06's at r²SCAN's lattice, with the valence edge raised as spin–orbit coupling raises r²SCAN's. The code is our DFT code, but for the channel's lattice and spin–orbit shift and the glass's ε∞, which are VASP's.", "check_against_measurements": {"summary": "This method failed its check, against internal photoemission from one group on 12 channels and photoemission from seven groups on silicon. Between channels, a change in the insulator's conduction edge over the channel's valence edge was 0.68 eV off (root mean square), where 0.5 was allowed and predicting no change gives 0.70. A change of insulator was 0.69 eV off for electrons, against 0.64, and 0.87 for holes, against 0.92. Without silica, both were about twice as far off as predicting no change. Against internal photoemission, the conduction edges of insulators other than silica lay 0.5 eV too low on silicon, on average, and 0.5 eV too high on germanium. Barriers for holes were 0.7 eV too high on average, and Al₂O₃'s and HfO₂'s on silicon 0.9 to 2.3 eV too high. Nine of the alloy channels weren't compared, SiGe among them. The channel's gap, which the barrier for electrons subtracts, is unchecked, as are the density, the permittivity and the bonds.", "properties": {}}, "caveats": ["The potential feels no long-range field, and it sets where the ions near the interface end up, and so the interface's dipole. Melting eight pairs again in r²SCAN moved their mean barriers by up to 0.7 eV, and the standard errors leave that out.", "A stack has a gap if r²SCAN gives it over 0.3 eV at its one k-point. The others are averaged in, and the mean is unsound if they are the majority.", "By our own rule, a cell is partly crystallised if its cations' strongest Bragg peak is over half a perfect crystal's. Glassy ones have 0.15 to 0.4 of it, and some lie between.", "The hybrid's gaps of these glasses can miss those of real films by about 2 eV either way. Silica's is 9.9 eV against a measured 8.9 (Afanas'ev and Stesmans, 2000)."], "this_stack": {"electron_barrier_ev": 2.243, "hole_barrier_ev": 2.382, "r2scan_gap_at_one_k_point_ev": 1.153}, "mean_of_all_stacks": {"electron_barrier_ev": 2.36, "hole_barrier_ev": 2.265, "percent_with_a_gap": 100.0}, "partly_crystallised": false, "strongest_bragg_peak_of_the_cations": 0.275, "mean_atom_of_the_channel_faces": {"bonds_to_insulator_anions": 2.0, "bonds_to_insulator_cations": 0.0, "bonds_along_the_face": 0.0, "share_with_under_four_bonds": 0.0}, "largest_force_left_ev_angstrom": 0.069, "quench_ps": 14.1, "structure_from_learned_potential": {"lattice_angstrom": [[11.106, 0.0, 0.0], [0.0, 11.106, 0.0], [0.0, 0.0, 31.99]], "sites_fractional": [["Si", 0.022, 0.0212, 0.4357], ["Ge", 0.251, 0.2313, 0.4357], ["Si", 0.9975, 0.4642, 0.4354], ["Ge", 0.2607, 0.7653, 0.4306], ["Si", 0.4913, 0.9627, 0.4279], ["Ge", 0.7674, 0.2687, 0.4365], ["Si", 0.5145, 0.5285, 0.4365], ["Ge", 0.7337, 0.7276, 0.429], ["Si", 0.13, 0.366, 0.3907], ["Ge", 0.3895, 0.1178, 0.3907], ["Si", 0.1174, 0.8795, 0.391], ["Ge", 0.3821, 0.6256, 0.3891], ["Si", 0.6169, 0.3789, 0.3948], ["Ge", 0.8804, 0.1252, 0.3923], ["Si", 0.624, 0.8637, 0.3846], ["Ge", 0.8902, 0.6133, 0.3922], ["Si", 0.0036, 0.2477, 0.3472], ["Ge", 0.2469, 0.0019, 0.3477], ["Si", 0.002, 0.7487, 0.3483], ["Ge", 0.2476, 0.5, 0.3481], ["Si", 0.5059, 0.2519, 0.3486], ["Ge", 0.7496, 0.0025, 0.3477], ["Si", 0.4996, 0.746, 0.3439], ["Ge", 0.7468, 0.4986, 0.3489], ["Si", 0.1223, 0.125, 0.3038], ["Ge", 0.3778, 0.375, 0.3038], ["Si", 0.1223, 0.625, 0.3038], ["Ge", 0.3778, 0.875, 0.3038], ["Si", 0.6223, 0.125, 0.3038], ["Ge", 0.8778, 0.375, 0.3038], ["Si", 0.6223, 0.625, 0.3038], ["Ge", 0.8778, 0.875, 0.3038], ["Si", 0.0027, 0.0, 0.2604], ["Ge", 0.2472, 0.25, 0.2604], ["Si", 0.0027, 0.5, 0.2604], ["Ge", 0.2472, 0.75, 0.2604], ["Si", 0.5027, 0.0, 0.2604], ["Ge", 0.7472, 0.25, 0.2604], ["Si", 0.5027, 0.5, 0.2604], ["Ge", 0.7472, 0.75, 0.2604], ["Si", 0.1223, 0.375, 0.217], ["Ge", 0.3778, 0.125, 0.217], ["Si", 0.1223, 0.875, 0.217], ["Ge", 0.3778, 0.625, 0.217], ["Si", 0.6223, 0.375, 0.217], ["Ge", 0.8778, 0.125, 0.217], ["Si", 0.6223, 0.875, 0.217], ["Ge", 0.8778, 0.625, 0.217], ["Si", 0.0027, 0.25, 0.1736], ["Ge", 0.2472, 0.0, 0.1736], ["Si", 0.0027, 0.75, 0.1736], ["Ge", 0.2472, 0.5, 0.1736], ["Si", 0.5027, 0.25, 0.1736], ["Ge", 0.7472, 0.0, 0.1736], ["Si", 0.5027, 0.75, 0.1736], ["Ge", 0.7472, 0.5, 0.1736], ["Si", 0.1223, 0.125, 0.1302], ["Ge", 0.3778, 0.375, 0.1302], ["Si", 0.1223, 0.625, 0.1302], ["Ge", 0.3778, 0.875, 0.1302], ["Si", 0.6223, 0.125, 0.1302], ["Ge", 0.8778, 0.375, 0.1302], ["Si", 0.6223, 0.625, 0.1302], ["Ge", 0.8778, 0.875, 0.1302], ["Si", 0.0001, 0.0065, 0.0866], ["Ge", 0.2535, 0.2443, 0.0874], ["Si", 0.0059, 0.4992, 0.0868], ["Ge", 0.2492, 0.7499, 0.0845], ["Si", 0.5088, 0.9958, 0.0857], ["Ge", 0.7503, 0.2457, 0.0852], ["Si", 0.4974, 0.5092, 0.0875], ["Ge", 0.7525, 0.7465, 0.0866], ["Si", 0.1306, 0.3746, 0.0458], ["Ge", 0.3928, 0.128, 0.043], ["Si", 0.1208, 0.8827, 0.0446], ["Ge", 0.394, 0.6422, 0.0382], ["Si", 0.612, 0.3747, 0.0486], ["Ge", 0.8914, 0.1335, 0.0379], ["Si", 0.6329, 0.8719, 0.0419], ["Ge", 0.892, 0.6295, 0.0423], ["Si", 0.0522, 0.2365, 0.9969], ["Ge", 0.2511, 0.0102, 0.0029], ["Si", 0.9869, 0.7869, 0.9987], ["Ge", 0.2685, 0.4918, 0.004], ["Si", 0.4781, 0.2848, 0.0002], ["Ge", 0.7676, 0.9881, 0.9981], ["Si", 0.5602, 0.7291, 0.9922], ["Ge", 0.7405, 0.4992, 0.0088], ["Al", 0.6048, 0.7636, 0.8936], ["O", 0.9684, 0.9883, 0.4816], ["La", 0.1227, 0.9256, 0.8039], ["O", 0.297, 0.9608, 0.9521], ["Al", 0.7132, 0.0563, 0.7206], ["O", 0.7247, 0.1175, 0.6696], ["O", 0.0507, 0.3337, 0.7372], ["O", 0.4271, 0.4988, 0.4747], ["O", 0.9705, 0.0486, 0.9238], ["O", 0.1975, 0.1812, 0.6817], ["O", 0.4173, 0.3815, 0.5548], ["La", 0.0361, 0.3215, 0.8161], ["O", 0.933, 0.8422, 0.8232], ["La", 0.8819, 0.9798, 0.625], ["O", 0.1815, 0.7736, 0.7367], ["O", 0.2399, 0.1969, 0.5715], ["O", 0.7423, 0.6446, 0.5746], ["La", 0.2321, 0.6038, 0.795], ["La", 0.092, 0.1497, 0.5247], ["O", 0.875, 0.6581, 0.9032], ["O", 0.0556, 0.7457, 0.9567], ["La", 0.542, 0.0457, 0.6189], ["O", 0.1379, 0.8875, 0.8791], ["O", 0.7858, 0.7859, 0.4769], ["La", 0.9788, 0.5239, 0.9408], ["O", 0.3273, 0.706, 0.5584], ["Al", 0.3123, 0.7818, 0.6061], ["O", 0.1555, 0.1236, 0.8284], ["O", 0.822, 0.4179, 0.5505], ["O", 0.6982, 0.8684, 0.87], ["O", 0.7914, 0.4231, 0.9634], ["O", 0.3382, 0.211, 0.89], ["O", 0.2997, 0.8205, 0.805], ["O", 0.4412, 0.0169, 0.8449], ["O", 0.4367, 0.5867, 0.8094], ["O", 0.8481, 0.7033, 0.6707], ["O", 0.9425, 0.1998, 0.6457], ["O", 0.2787, 0.2598, 0.4906], ["O", 0.2785, 0.0341, 0.7532], ["Al", 0.3625, 0.2359, 0.5396], ["O", 0.0033, 0.6282, 0.5589], ["O", 0.5135, 0.2787, 0.6268], ["O", 0.8483, 0.8696, 0.5624], ["O", 0.0449, 0.5389, 0.675], ["La", 0.7285, 0.2294, 0.8132], ["O", 0.7602, 0.6493, 0.7754], ["O", 0.4519, 0.7768, 0.8733], ["O", 0.5509, 0.7896, 0.9465], ["O", 0.0381, 0.4512, 0.8779], ["La", 0.3528, 0.1968, 0.815], ["O", 0.7451, 0.3765, 0.6367], ["O", 0.6835, 0.8553, 0.6301], ["O", 0.7066, 0.8983, 0.7144], ["La", 0.7465, 0.8558, 0.7914], ["O", 0.4365, 0.4917, 0.8988], ["O", 0.0364, 0.9632, 0.6725], ["O", 0.6316, 0.6108, 0.4505], ["O", 0.6175, 0.6175, 0.873], ["La", 0.2496, 0.759, 0.9199], ["O", 0.64, 0.1998, 0.8806], ["O", 0.7422, 0.1513, 0.5885], ["La", 0.3818, 0.8549, 0.7312], ["O", 0.5591, 0.9975, 0.4704], ["La", 0.2639, 0.5457, 0.5179], ["Al", 0.4493, 0.6155, 0.6739], ["Al", 0.7103, 0.7965, 0.5789], ["Al", 0.7926, 0.2256, 0.6355], ["O", 0.5027, 0.5047, 0.6374], ["O", 0.2041, 0.5438, 0.9564], ["O", 0.6353, 0.6049, 0.9837], ["La", 0.1606, 0.0856, 0.9037], ["La", 0.5735, 0.5479, 0.7627], ["O", 0.3983, 0.0283, 0.6768], ["La", 0.8895, 0.5431, 0.6152], ["La", 0.6198, 0.4165, 0.9123], ["O", 0.5828, 0.6827, 0.6938], ["O", 0.2104, 0.9795, 0.5223], ["O", 0.9033, 0.1843, 0.85], ["La", 0.7475, 0.9824, 0.5054], ["O", 0.6079, 0.8872, 0.5507], ["O", 0.3799, 0.2593, 0.7302], ["O", 0.8337, 0.3858, 0.7845], ["La", 0.2522, 0.4095, 0.896], ["Al", 0.706, 0.7759, 0.6789], ["O", 0.5978, 0.131, 0.7468], ["O", 0.2676, 0.4228, 0.6283], ["La", 0.2022, 0.0482, 0.6232], ["Al", 0.3199, 0.1252, 0.7109], ["La", 0.5178, 0.072, 0.9119], ["O", 0.7155, 0.0355, 0.9492], ["O", 0.5326, 0.8374, 0.7847], ["Al", 0.4077, 0.3945, 0.6097], ["O", 0.3777, 0.9268, 0.5973], ["O", 0.061, 0.5121, 0.4773], ["Al", 0.4457, 0.6109, 0.8627], ["O", 0.4836, 0.1364, 0.5464], ["O", 0.3687, 0.3736, 0.9841], ["La", 0.4064, 0.9117, 0.523], ["O", 0.025, 0.2995, 0.9525], ["O", 0.1578, 0.8229, 0.6109], ["O", 0.3513, 0.7268, 0.6553], ["O", 0.8694, 0.8634, 0.9829], ["La", 0.0849, 0.7498, 0.6774], ["O", 0.6039, 0.3808, 0.7097], ["O", 0.1546, 0.1349, 0.9854], ["O", 0.026, 0.5526, 0.789], ["La", 0.2164, 0.4048, 0.6941], ["La", 0.8552, 0.5817, 0.5121], ["La", 0.8403, 0.2039, 0.9166], ["Al", 0.4363, 0.8684, 0.8272], ["La", 0.9072, 0.865, 0.8974], ["O", 0.8801, 0.3838, 0.4512], ["La", 0.0694, 0.8322, 0.5414], ["O", 0.2186, 0.7255, 0.4818], ["O", 0.0308, 0.0294, 0.578], ["O", 0.7329, 0.2085, 0.4867], ["La", 0.6545, 0.3034, 0.5487], ["La", 0.0034, 0.1468, 0.7126], ["O", 0.2407, 0.382, 0.8208], ["Al", 0.533, 0.2729, 0.7413], ["O", 0.7766, 0.3983, 0.8704], ["O", 0.2685, 0.6216, 0.8677], ["O", 0.5501, 0.2426, 0.9597], ["O", 0.1228, 0.1278, 0.4463], ["Al", 0.598, 0.3863, 0.6563], ["O", 0.3781, 0.5573, 0.7193], ["O", 0.3801, 0.8753, 0.4441], ["O", 0.8369, 0.0736, 0.7549], ["La", 0.85, 0.5665, 0.84], ["O", 0.5443, 0.3369, 0.7913], ["La", 0.9085, 0.5111, 0.7344]]}, "structure_after_r2scan": {"lattice_angstrom": [[11.106, 0.0, 0.0], [0.0, 11.106, 0.0], [0.0, 0.0, 31.99]], "sites_fractional": [["Si", 0.0101, 0.0164, 0.4346], ["Ge", 0.236, 0.2264, 0.4361], ["Si", 0.9903, 0.4668, 0.4362], ["Ge", 0.2594, 0.7635, 0.4283], ["Si", 0.485, 0.9659, 0.4277], ["Ge", 0.7644, 0.2667, 0.4367], ["Si", 0.5162, 0.5226, 0.4354], ["Ge", 0.73, 0.7305, 0.4296], ["Si", 0.1235, 0.3662, 0.3916], ["Ge", 0.3838, 0.1225, 0.3917], ["Si", 0.1125, 0.8756, 0.391], ["Ge", 0.3814, 0.6231, 0.3889], ["Si", 0.6184, 0.3758, 0.3941], ["Ge", 0.8754, 0.1257, 0.3913], ["Si", 0.6201, 0.8654, 0.3853], ["Ge", 0.8853, 0.6158, 0.3927], ["Si", 0.0014, 0.2469, 0.3468], ["Ge", 0.2449, 0.0006, 0.3482], ["Si", 0.9992, 0.7469, 0.3476], ["Ge", 0.2458, 0.4972, 0.348], ["Si", 0.5036, 0.2514, 0.3483], ["Ge", 0.7471, 0.0005, 0.347], ["Si", 0.4986, 0.7451, 0.3438], ["Ge", 0.7463, 0.4979, 0.3486], ["Si", 0.1223, 0.125, 0.3038], ["Ge", 0.3778, 0.375, 0.3038], ["Si", 0.1223, 0.625, 0.3038], ["Ge", 0.3778, 0.875, 0.3038], ["Si", 0.6223, 0.125, 0.3038], ["Ge", 0.8778, 0.375, 0.3038], ["Si", 0.6223, 0.625, 0.3038], ["Ge", 0.8778, 0.875, 0.3038], ["Si", 0.0027, 0.0, 0.2604], ["Ge", 0.2472, 0.25, 0.2604], ["Si", 0.0027, 0.5, 0.2604], ["Ge", 0.2472, 0.75, 0.2604], ["Si", 0.5027, 0.0, 0.2604], ["Ge", 0.7472, 0.25, 0.2604], ["Si", 0.5027, 0.5, 0.2604], ["Ge", 0.7472, 0.75, 0.2604], ["Si", 0.1223, 0.375, 0.217], ["Ge", 0.3778, 0.125, 0.217], ["Si", 0.1223, 0.875, 0.217], ["Ge", 0.3778, 0.625, 0.217], ["Si", 0.6223, 0.375, 0.217], ["Ge", 0.8778, 0.125, 0.217], ["Si", 0.6223, 0.875, 0.217], ["Ge", 0.8778, 0.625, 0.217], ["Si", 0.0027, 0.25, 0.1736], ["Ge", 0.2472, 0.0, 0.1736], ["Si", 0.0027, 0.75, 0.1736], ["Ge", 0.2472, 0.5, 0.1736], ["Si", 0.5027, 0.25, 0.1736], ["Ge", 0.7472, 0.0, 0.1736], ["Si", 0.5027, 0.75, 0.1736], ["Ge", 0.7472, 0.5, 0.1736], ["Si", 0.1223, 0.125, 0.1302], ["Ge", 0.3778, 0.375, 0.1302], ["Si", 0.1223, 0.625, 0.1302], ["Ge", 0.3778, 0.875, 0.1302], ["Si", 0.6223, 0.125, 0.1302], ["Ge", 0.8778, 0.375, 0.1302], ["Si", 0.6223, 0.625, 0.1302], ["Ge", 0.8778, 0.875, 0.1302], ["Si", 0.9979, 0.0073, 0.0867], ["Ge", 0.2513, 0.2455, 0.0877], ["Si", 0.0036, 0.5, 0.0871], ["Ge", 0.2478, 0.7504, 0.0849], ["Si", 0.5061, 0.997, 0.0859], ["Ge", 0.7488, 0.2466, 0.0859], ["Si", 0.4943, 0.5103, 0.088], ["Ge", 0.7503, 0.7485, 0.0869], ["Si", 0.1253, 0.3724, 0.0461], ["Ge", 0.3874, 0.1267, 0.043], ["Si", 0.1161, 0.8796, 0.0451], ["Ge", 0.3868, 0.6397, 0.0376], ["Si", 0.6077, 0.3736, 0.0502], ["Ge", 0.885, 0.1334, 0.038], ["Si", 0.6282, 0.872, 0.0421], ["Ge", 0.8867, 0.6292, 0.043], ["Si", 0.0437, 0.2347, 0.9973], ["Ge", 0.2436, 0.0083, 0.0037], ["Si", 0.9799, 0.784, 0.9995], ["Ge", 0.2602, 0.4888, 0.0041], ["Si", 0.4744, 0.2848, 0.0015], ["Ge", 0.762, 0.9882, 0.9984], ["Si", 0.5531, 0.728, 0.9933], ["Ge", 0.7341, 0.4997, 0.0117], ["Al", 0.5927, 0.7627, 0.8935], ["O", 0.948, 0.9852, 0.4794], ["La", 0.1092, 0.9168, 0.8049], ["O", 0.2904, 0.9562, 0.9537], ["Al", 0.6652, 0.0438, 0.7181], ["O", 0.6744, 0.1021, 0.6668], ["O", 0.9995, 0.3143, 0.7384], ["O", 0.4376, 0.4826, 0.4749], ["O", 0.9624, 0.0555, 0.9203], ["O", 0.1606, 0.1604, 0.682], ["O", 0.3853, 0.3746, 0.5558], ["La", 0.0179, 0.3206, 0.8165], ["O", 0.9154, 0.8397, 0.8227], ["La", 0.8475, 0.9622, 0.6272], ["O", 0.1651, 0.7699, 0.7387], ["O", 0.215, 0.1832, 0.572], ["O", 0.6997, 0.6325, 0.572], ["La", 0.2187, 0.5928, 0.7919], ["La", 0.0682, 0.1374, 0.5248], ["O", 0.8634, 0.6658, 0.9022], ["O", 0.0469, 0.7378, 0.9582], ["La", 0.5089, 0.0345, 0.616], ["O", 0.1243, 0.8801, 0.8802], ["O", 0.7764, 0.784, 0.4788], ["La", 0.9595, 0.5173, 0.9373], ["O", 0.3128, 0.6868, 0.5587], ["Al", 0.2854, 0.7652, 0.6047], ["O", 0.1322, 0.1215, 0.8303], ["O", 0.7888, 0.4099, 0.5509], ["O", 0.6811, 0.8732, 0.8709], ["O", 0.7823, 0.4199, 0.9674], ["O", 0.3255, 0.2126, 0.8914], ["O", 0.2858, 0.8123, 0.8062], ["O", 0.406, 0.0128, 0.8507], ["O", 0.4275, 0.5863, 0.8078], ["O", 0.7842, 0.6622, 0.6735], ["O", 0.8989, 0.1733, 0.6498], ["O", 0.2577, 0.2575, 0.491], ["O", 0.2566, 0.0292, 0.7553], ["Al", 0.3358, 0.2272, 0.5403], ["O", 0.9591, 0.6251, 0.5602], ["O", 0.4774, 0.2689, 0.6266], ["O", 0.8143, 0.856, 0.5647], ["O", 0.0105, 0.5315, 0.6759], ["La", 0.6975, 0.2221, 0.8082], ["O", 0.7408, 0.6567, 0.7742], ["O", 0.4391, 0.7726, 0.8745], ["O", 0.5434, 0.7855, 0.9471], ["O", 0.0375, 0.4498, 0.8769], ["La", 0.3298, 0.1896, 0.8137], ["O", 0.7098, 0.3601, 0.6354], ["O", 0.6451, 0.8358, 0.6306], ["O", 0.6629, 0.8857, 0.7132], ["La", 0.7265, 0.8586, 0.791], ["O", 0.4294, 0.4974, 0.9003], ["O", 0.0043, 0.9368, 0.6725], ["O", 0.6296, 0.6098, 0.4499], ["O", 0.6082, 0.6181, 0.8708], ["La", 0.2364, 0.7509, 0.9194], ["O", 0.6242, 0.2094, 0.8783], ["O", 0.7113, 0.1376, 0.5864], ["La", 0.3713, 0.8509, 0.734], ["O", 0.5465, 0.9941, 0.4716], ["La", 0.2639, 0.5345, 0.5142], ["Al", 0.4023, 0.5985, 0.6772], ["Al", 0.673, 0.784, 0.5787], ["Al", 0.7537, 0.2082, 0.635], ["O", 0.4657, 0.4944, 0.64], ["O", 0.1929, 0.5361, 0.9567], ["O", 0.6305, 0.6048, 0.9857], ["La", 0.1576, 0.0788, 0.9042], ["La", 0.5692, 0.5296, 0.7653], ["O", 0.3649, 0.0142, 0.6761], ["La", 0.846, 0.5366, 0.6155], ["La", 0.6131, 0.4228, 0.9142], ["O", 0.5276, 0.6765, 0.6992], ["O", 0.1829, 0.9652, 0.5233], ["O", 0.8716, 0.1886, 0.8441], ["La", 0.7262, 0.9805, 0.509], ["O", 0.5771, 0.8812, 0.5507], ["O", 0.3426, 0.2525, 0.7268], ["O", 0.762, 0.408, 0.7862], ["La", 0.2445, 0.4087, 0.895], ["Al", 0.6567, 0.7572, 0.6801], ["O", 0.5526, 0.1206, 0.7449], ["O", 0.2315, 0.4119, 0.6291], ["La", 0.1716, 0.0294, 0.6225], ["Al", 0.2888, 0.1127, 0.7101], ["La", 0.5059, 0.0786, 0.9117], ["O", 0.709, 0.0356, 0.9497], ["O", 0.5146, 0.8562, 0.7882], ["Al", 0.3721, 0.3858, 0.6108], ["O", 0.3478, 0.9103, 0.5961], ["O", 0.0544, 0.5166, 0.4777], ["Al", 0.433, 0.6101, 0.8615], ["O", 0.4575, 0.1296, 0.5458], ["O", 0.3651, 0.3731, 0.9861], ["La", 0.377, 0.8922, 0.5214], ["O", 0.0122, 0.2968, 0.9534], ["O", 0.1305, 0.8068, 0.6077], ["O", 0.3089, 0.7102, 0.6553], ["O", 0.8668, 0.8665, 0.9837], ["La", 0.0836, 0.7316, 0.6779], ["O", 0.5733, 0.3705, 0.7092], ["O", 0.1457, 0.1323, 0.9865], ["O", 0.004, 0.5407, 0.7864], ["La", 0.1733, 0.3854, 0.6938], ["La", 0.8217, 0.5718, 0.5118], ["La", 0.8286, 0.2064, 0.9139], ["Al", 0.4157, 0.8682, 0.8303], ["La", 0.8925, 0.8694, 0.8968], ["O", 0.8743, 0.3842, 0.4524], ["La", 0.0324, 0.8207, 0.5418], ["O", 0.2334, 0.7218, 0.4804], ["O", 0.9967, 0.0176, 0.5775], ["O", 0.7224, 0.2054, 0.4857], ["La", 0.6245, 0.295, 0.5476], ["La", 0.9706, 0.1223, 0.7147], ["O", 0.2229, 0.3746, 0.8183], ["Al", 0.4942, 0.2653, 0.7391], ["O", 0.7909, 0.4136, 0.8816], ["O", 0.2597, 0.6166, 0.8662], ["O", 0.5462, 0.2445, 0.9607], ["O", 0.1129, 0.1193, 0.4465], ["Al", 0.5638, 0.3748, 0.6558], ["O", 0.3199, 0.5384, 0.7196], ["O", 0.3706, 0.8802, 0.4408], ["O", 0.7901, 0.064, 0.7523], ["La", 0.8352, 0.5749, 0.8388], ["O", 0.5068, 0.323, 0.79], ["La", 0.8744, 0.5077, 0.733]]}, "definitions": "The barrier for holes is the channel's valence edge less the insulator's, and that for electrons is the insulator's conduction edge less the channel's. By our own rule, the glass's valence edge passes over one filled level for every 20 anions, which in oxides usually puts it 0.2 to 0.7 eV under the highest, and with nitrogen can put it further. Its conduction edge passes over up to as many empty levels that are spread over fewer than ten atoms.", "run_times": ["r²SCAN and HSE06 on the channel's crystal in our DFT code (8 atoms): 40 s on 16 vCPUs (AMD EPYC).", "melt, quench and vibrations of the glass with PET-MAD, 6 runs (100 atoms): 1,392 to 1,941 s each on 4 vCPUs (AMD EPYC).", "r²SCAN relaxation of the glass in our DFT code, 6 runs (100 atoms): 110 to 1,092 s each on 16 vCPUs (AMD EPYC, Intel Xeon).", "levels of the glass in our DFT code, once with HSE06 and twice with dielectric-dependent PBE0, 6 runs (100 atoms): 223 to 820 s each on 16 vCPUs (AMD EPYC, Intel Xeon).", "melt and quench of the insulator on the channel with PET-MAD, 10 runs (219 atoms): 545 to 1,950 s each on 16 vCPUs (AMD EPYC, Intel Xeon).", "r²SCAN relaxation of the stack in our DFT code, 10 runs (219 atoms): 144 to 429 s each on 16 vCPUs (AMD EPYC, Intel Xeon)."]}